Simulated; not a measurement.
{"formula": "Rh6Al5Si", "space_group": "Immm", "property": "Bader charges", "method": {"name": "r²SCAN, with Bader's analysis of the density", "program": "our DFT code", "known_error": "In our tests on over 100 crystals, our DFT code's and VASP's mean charges of an element differed by 0.01 e in the median, and by about 0.3 e at most, in perchlorates, where our DFT code's match a calculation with all the electrons."}, "notes": ["Sites are numbered by element in the order of the structure's list, and are given only where an element's atoms differ by 0.05 e or more.", "A Bader charge is not an oxidation state: in a salt it's usually smaller, and in an alloy it also counts how the atoms share the space.", "Our own script averages the atoms' charges, and gives any maximum of the density on a bond between two like atoms of a non-metal or metalloid to those atoms.", "Electrons between the atoms, as in an electride, count as an atom's unless the density has a maximum there."], "values": {"mean_charges_e": {"Rh": -1.86, "Al": 2.09, "Si": 0.69}, "charges_of_unlike_sites_e": {"Rh1": -1.67, "Rh2": -1.95}, "mean_basin_volumes_Å3": {"Rh": 20.3, "Al": 5.0, "Si": 10.6}}, "structure": {"cell": {"a": 4.127, "b": 6.17, "c": 12.373}, "sites": [["Rh", "4g", 0, 0.2603, 0], ["Rh", "8l", 0, 0.2448, 0.3362], ["Al", "2b", 0, 0.5, 0.5], ["Al", "4i", 0, 0, 0.1648], ["Al", "4j", 0.5, 0, 0.3292], ["Si", "2c", 0.5, 0.5, 0]], "relaxed_in": "r²SCAN", "starting_structure": "a calculated one from the Alexandria database"}, "ground_state": {"method": "r²SCAN", "program": "our DFT code", "energy_above_hull_meV_per_atom": 45, "magnetic_order": "none"}, "run_times": {"this_property": ["Our DFT code, r²SCAN single point with Bader charges (12 atoms, 540 k-points): 33 s on 4 vCPUs (AMD EPYC)."]}}